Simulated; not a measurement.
{"formula": "MnPtGa", "space_group": "P6_3/mmc", "property": "relaxed structure and ground state", "method": {"name": "PBEsol", "program": "dft", "in_general": "The crystal is relaxed with density functional theory in a plane-wave PAW code, using PBEsol, a GGA functional, with spin. DFT starts from a learned potential's guess (PET-MAD or PET-OMat) where that lies near the starting structure, and from the starting structure too where the guess goes far. A few collinear magnetic orders are tried wherever a moment survives, and the relaxation keeps the starting symmetry unless such an order lowers it. All this is at 0 K, for perfectly ordered crystals, without zero-point energy, spin–orbit coupling, a Hubbard U or long-range dispersion forces."}, "caution": "Some of these results are doubtful; see the notes after them.", "structure": {"cell": {"a": 4.289, "c": 5.39}, "sites": [["Mn", "2a", 0, 0, 0], ["Pt", "2c", "1/3", "2/3", 0.25], ["Ga", "2d", "1/3", "2/3", 0.75]], "relaxed_in": "PBEsol", "starting_structure": "a measured one from the Crystallography Open Database", "before_relaxation": {"space_group": "P6_3/mmc", "cell": {"a": 4.328, "c": 5.576}, "sites": [["Mn", "2a", 0, 0, 0], ["Pt", "2c", "1/3", "2/3", 0.25], ["Ga", "2d", "1/3", "2/3", 0.75]]}}, "values": {"volume_Å3_per_atom": 14.31, "density_g_per_cm3": 12.37, "formation_energy_eV_per_atom": -0.389, "band_gap_eV": 0.0, "magnetic_order": "antiferromagnetic", "net_spin_moment_μB_per_formula_unit": 0.0, "largest_atomic_spin_moment_μB": 3.39}, "measured": ["Measured at an unlisted temperature: a = 4.328 Å and c = 5.576 Å (Journal of the Less-Common Metals 99, 125, 1984; COD 1523336). The relaxed volume is 5.1% smaller."], "notes_on_the_results": {"notes": ["Relaxed MnPtGa: space group P6_3/mmc, 6 atoms in the primitive cell, 14.31 Å³ per atom, 12.37 g/cm³", "Neighbours: Mn has 2 Mn at 2.69 Å, 6 Pt at 2.82 Å and 6 Ga at 2.82 Å. Pt has 5 Ga (3 at 2.48 and 2 at 2.69 Å) and 6 Mn at 2.82 Å. Ga has 5 Pt (3 at 2.48 and 2 at 2.69 Å) and 6 Mn at 2.82 Å. The shortest Pt–Pt distance is 3.66 Å and Ga–Ga 3.66 Å.", "Formation energy: −0.389 eV per atom, from α-Mn (space group I-43m, taken as ferrimagnetic, unlike the real metal), fcc Pt (space group Fm-3m) and α-Ga (space group Cmce).", "Magnetism: antiferromagnetic, with no net moment. Spins are opposed in half of the Mn–Mn pairs at 2.69 Å. The spins form (001) layers 2.7 Å apart, two up and two down. The moments within atomic spheres, whose radii are about 0.4 of each atom's shortest bond and so grow with it, are Mn ±3.39; Pt ±0.10 and 0.00; Ga ±0.05 and 0.00 μB.", "This is the lowest state found from seven collinear starts. On the structure relaxed from parallel spins, rougher runs with fewer k-points give the states these energies in meV per Mn, by the share of Mn–Mn pairs that are opposed: this order (half at 2.67 Å and none at 4.29 Å), −4.2; parallel, 0; all at 2.67 Å and none at 4.29 Å, +7.9; none at 2.67 Å and 1/3 at 4.29 Å, +16.5. With each relaxed and with the full k-points, this state lies 8.4 meV per Mn below parallel spins. The list leaves out further states, from +56 up.", "This order shifts atoms by up to 0.01 Å, which is averaged out in the structure above.", "Band gap (PBEsol): none, so it is a metal. The density of states at the Fermi level, averaged over about 0.1 eV, is 0.61 per eV per atom."]}, "run_times": {"this_calculation": ["PBEsol single point, 12 runs (spin-polarised): from 4 s (6 atoms, 108 k-points) to 38 s (12 atoms, 720 k-points) on 4 vCPUs (AMD EPYC), summing to 2.8 min.", "PBEsol single point (24 atoms, 112 k-points, spin-polarised, light settings): 9 s on 16 vCPUs (AMD EPYC).", "PBEsol relaxation, 2 runs (6 atoms, 567 k-points, spin-polarised): 10 s (7 steps) and 13 s (6 steps) on 4 vCPUs (AMD EPYC).", "PBEsol relaxation, 3 runs (12 atoms, spin-polarised): from 13 s (324 k-points, 5 steps) to 35 s (224 k-points, 5 steps) on 16 vCPUs, summing to 66 s.", "PBEsol single point with band energies (12 atoms, 720 k-points, bands at 120 k-points, spin-polarised): 27 s on 16 vCPUs (Intel Xeon).", "Together these used 40 vCPU-minutes."]}}